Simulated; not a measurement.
{"property": "how strain changes a hop's barrier", "host": "3C-SiC", "formula": "SiC", "defect": "an interstitial Pd", "symbol": "Pd_i", "method": "Plane-wave PAW DFT, in a supercell of 256 sites with one k-point away from Γ, Gaussian smearing of 0.01 eV and no symmetry, at 0 K and without vibrations, dispersion or spin–orbit coupling. The starts are the lowest form and the highest saddle of the lowest path for long-range travel that a search with elastic bands had found in r²SCAN, without strain and with an older build. r²SCAN relaxed the atoms to 0.005 eV/Å without strain, and to 0.01 at each strain of the series. The saddle, to twice those forces, came from a minimum-mode search that tested its curvature and order once but not its ends, and was mostly followed by relaxations across that mode and our own Newton steps along it. HSE06 and PBEsol each moved the atoms again, without strain. Each method has its own lattice and elastic constants, and its cutoff's middle is 450 eV in r²SCAN, 390 eV in HSE06 and 390 eV in PBEsol. Each relaxed cell was searched for lower electronic states, with an open shell's net spin held. A strained one starts from the unstrained structure and magnetic order, so another form may come lower under strain. Dipoles come from the stress less the perfect supercell's, averaged over the defect's own symmetry. Charged formation energies have Kumagai and Oba's correction, with r²SCAN's static permittivity and its slope in the strain. Their dipoles take the band edge's own slope, in place of the program's estimated offset. A barrier is a plain difference of energies.", "known_error": "This kind missed its check against measurements. The main methods missed five measured migration volumes, all small, by 93% of their mean size on average. Only one was in a host with a gap, germanium, where r²SCAN has the right sign but over twice the size. No saddle's anisotropy was checked. A migration volume can depend on the supercell's size, mostly in oxides and Ge. In r²SCAN a larger supercell changed 13 of 77 migration volumes by over 10% and 0.5 Å³, with a median of 19% among those. Ten of them were among the 32 in oxides, and two among the five in Ge.", "definitions": "Strain and stress are positive in tension. The conventional cell's a lies along x and its b in the plane of x and y, and tensors are listed as xx, yy, zz, yz, xz and xy. The elastic dipole is minus the formation energy's slope in the strain, with the atoms' chemical potentials fixed. The relaxation volume is that energy's slope in the pressure, where 1 Å³ is 6.24 meV/GPa. It's the crystal's change of volume at a fixed number of sites. An atom's listed neighbours are only its nearest, and may leave out bonds that are over about a tenth longer. A charged defect's values depend on where its electrons go, and have the Fermi level tied to the valence band's top unless they name the conduction band. Where a strain splits either edge, dipoles and slopes take its mean. The barrier is the saddle's energy over the lowest form's, which needn't lie beside it, and leaves out the defect's formation. The migration dipole is the saddle's less the mean over the lowest form's orientations, and a positive migration volume means that pressure raises the barrier. Under biaxial strain the crystal is a film on the named plane with a free face, and under uniaxial stress a bar along the named direction with free sides, both by linear elasticity. Slopes are for the printed orientation under each equivalent plane or direction. The series takes at each sign the one that lowers the energy most, as if the defect could turn, and does so for the form and the saddle separately, so it gives the easiest copy of this hop, which needn't be enough for long-range travel. The barrier's slopes hold only while a strain splits the lowest form's orientations by less than kT.", "notes": ["This charge needn't be the stable one at a given Fermi level."], "host_crystal": {"space_group": "F-43m", "a_b_c_Å": {"r²SCAN": [4.357, 4.357, 4.357], "HSE06": [4.349, 4.349, 4.349], "PBEsol": [4.356, 4.356, 4.356]}, "volume_per_atom_Å3": {"r²SCAN": 10.34, "HSE06": 10.28, "PBEsol": 10.33}, "bulk_modulus_GPa": {"r²SCAN": 226, "HSE06": 232, "PBEsol": 221}, "elastic_constants_in_r²SCAN_GPa": {"C11": 413, "C12": 133, "C44": 260}, "band_gap_eV": {"r²SCAN": 1.72, "HSE06": 2.22, "PBEsol": 1.24}, "gap_under_pressure_meV_per_GPa": {"r²SCAN": -2.8, "HSE06": -2.6, "PBEsol": -4.0}}, "lowest_form": {"charge": 1, "net_spin_μB": 1, "structure_in_r²SCAN": {"point_group_within_0.04_Å": "m", "in_words": "One Pd lies between the sites, with 2 C at 1.97 to 2.03 Å, 1 Si at 2.15 Å, 2 C at 2.24 Å, 4 Si at 2.32 to 2.43 Å and 1 Si at 2.66 Å. One C has 1 Si at 1.78 Å, 2 Si at 1.95 Å and 1 Pd at 1.97 Å, and lies 0.53 Å from a site of C, which in the perfect crystal has 4 neighbours at a mean 1.89 Å. The host's other largest moves are Si by 0.45 Å. The largest moments, in μB, are 0.36 on C and 0.14 on Pd.", "nearest_atoms_Å": ["C -0.25 -0.67 -0.67", "Pd 0.25 0.67 0.67", "Si -1.58 -1.51 -1.51", "Si 0.70 0.75 -1.60", "Si 0.70 -1.60 0.75", "C -0.48 2.02 2.02", "Si -1.85 0.98 0.98", "C 1.81 1.89 -0.37", "C 1.81 -0.37 1.89", "Si 0.66 0.77 3.07", "Si 0.66 3.07 0.77", "Si 2.91 0.76 0.76"]}, "Bader_charges_and_volumes_in_r²SCAN": "Pd -0.53 e and 14.4 Å³; C -2.13 e and 13.8 Å³; the perfect host's C -2.89 e and 16.4 Å³; the perfect host's Si +2.89 e and 4.2 Å³", "elastic_dipole_eV": {"r²SCAN": [27.6, 26.6, 26.6, 6.8, -4.0, -4.0], "HSE06": [27.0, 26.4, 26.4, 6.7, -3.9, -3.9], "PBEsol": [26.3, 25.0, 25.0, 5.6, -3.7, -3.7]}, "relaxation_volume_Å3": {"r²SCAN": 19.1, "HSE06": 18.4, "PBEsol": 18.4}, "relaxation_volume_with_the_Fermi_level_at_the_conduction_band_Å3": {"r²SCAN": 18.6, "HSE06": 17.9, "PBEsol": 17.8}}, "saddle": {"charge": 1, "net_spin_μB": 1, "structure_in_r²SCAN": {"point_group_within_0.04_Å": "1", "in_words": "One Pd lies between the sites, with 5 C at 2.09 to 2.40 Å and 4 Si at 2.09 to 2.27 Å. One Si has 1 C at 1.76 Å, 2 C at 1.92 to 2.00 Å and 1 Pd at 2.09 Å, and lies 0.57 Å from a site of Si, which in the perfect crystal has 4 neighbours at a mean 1.89 Å. The host's other largest moves are C by 0.34 Å and Si by 0.34 Å. The largest moments, in μB, are 0.30 on Pd and 0.11 on C.", "nearest_atoms_Å": ["Si -0.32 -0.65 0.76", "Pd 0.32 0.65 -0.76", "C -1.63 -1.52 1.53", "C 0.70 0.75 1.61", "C 0.66 -1.52 -0.74", "C -1.74 0.97 -0.98", "Si -0.62 2.05 -2.09", "Si 1.85 -0.38 -1.98", "Si 1.80 1.91 0.41", "C 0.63 0.81 -3.08", "C 0.61 2.99 -0.79"]}, "Bader_charges_and_volumes_in_r²SCAN": "Pd -0.46 e and 13.5 Å³; Si +2.66 e and 5.3 Å³", "elastic_dipole_eV": {"r²SCAN": [24.8, 25.6, 32.6, -9.3, 4.6, -5.0], "HSE06": [24.5, 26.0, 32.2, -10.1, 4.6, -5.8], "PBEsol": [23.0, 23.2, 30.2, -7.2, 3.9, -3.4]}, "relaxation_volume_Å3": {"r²SCAN": 19.6, "HSE06": 19.0, "PBEsol": 18.4}, "relaxation_volume_with_the_Fermi_level_at_the_conduction_band_Å3": {"r²SCAN": 19.1, "HSE06": 18.6, "PBEsol": 17.8}}, "hop": {"largest_moves_between_its_ends": "Pd by (1.2, 1.0, 0.7) Å", "barrier_eV": {"r²SCAN": 1.5, "HSE06": 1.52, "PBEsol": 1.46}, "migration_dipole_eV": {"r²SCAN": [-2.2, -1.3, 5.7, -9.3, 4.6, -5.0], "HSE06": [-2.1, -0.6, 5.6, -10.1, 4.6, -5.8], "PBEsol": [-2.5, -2.2, 4.8, -7.2, 3.9, -3.4]}, "migration_volume_Å3": {"r²SCAN": 0.5, "HSE06": 0.7, "PBEsol": 0.0}, "slopes_of_the_barrier": {"meV_per_%_of_biaxial_strain": {"(0 0 1)": {"r²SCAN": 71, "HSE06": 64, "PBEsol": 81}, "(0 1 0)": {"r²SCAN": -44, "HSE06": -39, "PBEsol": -38}, "(1 0 0)": {"r²SCAN": -57, "HSE06": -65, "PBEsol": -43}}, "meV_per_%_of_strain_under_uniaxial_stress": {"[1 1 0]": {"r²SCAN": 84, "HSE06": 89, "PBEsol": 74}, "[1 -1 0]": {"r²SCAN": -9, "HSE06": -21, "PBEsol": 11}, "[1 0 -1]": {"r²SCAN": 20, "HSE06": 23, "PBEsol": 16}, "[0 1 1]": {"r²SCAN": 57, "HSE06": 61, "PBEsol": 45}, "[0 1 -1]": {"r²SCAN": -118, "HSE06": -130, "PBEsol": -90}, "[1 0 1]": {"r²SCAN": -67, "HSE06": -64, "PBEsol": -57}}}, "classical_rates_with_an_assumed_prefactor_of_1e13_per_s": {"at_400_°C": {"log10_of_hops_per_s": {"r²SCAN": 1.8, "HSE06": 1.6, "PBEsol": 2.0}, "factor_at_1_GPa_of_pressure": {"r²SCAN": 0.95, "HSE06": 0.93, "PBEsol": 1.0}, "range_of_the_methods_in_decades": 0.4}, "at_1000_°C": {"log10_of_hops_per_s": {"r²SCAN": 7.1, "HSE06": 7.0, "PBEsol": 7.2}, "factor_at_1_GPa_of_pressure": {"r²SCAN": 0.97, "HSE06": 0.96, "PBEsol": 1.0}, "range_of_the_methods_in_decades": 0.2}}}, "agreement_of_the_methods": "Each of the defect's volumes and slopes has 3 methods. Of the 14 that aren't close to zero, they differ on the sign of 1 (the uniaxial slope for the barrier on [1 -1 0]), and their range is a median 18% of the largest size.", "series_in_r²SCAN": {"hydrostatic_pressure": {"volume_change_%": [-1.5, 0.0, 1.5], "pressure_GPa": [3.5, 0.0, -3.29], "lowest_form": {"mean_distance_from_Pd_to_its_2_nearest_C_Å": [1.997, 2.003, 2.009]}, "saddle": {"mean_distance_from_Pd_to_its_3_nearest_C_Å": [2.189, 2.209, 2.227]}, "barrier_eV": [1.507, 1.495, 1.485]}, "biaxial_strain_on_(0 0 1)_unless_another_is_named": {"strain_%": [-2.0, -1.0, 0.0, 1.0, 2.0], "stress_GPa": [-9.86, -4.76, 0.0, 4.44, 8.59], "volume_change_per_unit_strain": 1.35, "lowest_form": {"plane": ["(1 0 0)", "(1 0 0)", null, "(0 0 1)", "(0 0 1)"], "mean_distance_from_Pd_to_its_2_nearest_C_Å": [1.982, 1.992, 2.003, 2.006, 2.009]}, "saddle": {"plane": ["(0 0 1)", "(0 0 1)", null, "(1 0 0)", "(1 0 0)"], "mean_distance_from_Pd_to_its_3_nearest_C_Å": [2.146, 2.178, 2.209, 2.239, 2.281]}, "barrier_eV": [1.375, 1.435, 1.495, 1.436, 1.368]}, "uniaxial_stress_along_[1 1 0]_unless_another_is_named": {"strain_%": [-1.0, 0.0, 1.0], "stress_GPa": [-5.02, 0.0, 4.75], "volume_change_per_unit_strain": 0.72, "lowest_form": {"direction": ["[0 1 -1]", null, "[0 1 1]"], "mean_distance_from_Pd_to_its_2_nearest_C_Å": [2.003, 2.003, 2.015]}, "saddle": {"direction": ["[1 1 0]", null, "[0 1 -1]"], "mean_distance_from_Pd_to_its_3_nearest_C_Å": [2.189, 2.209, 2.241]}, "barrier_eV": [1.475, 1.495, 1.446]}}, "run_times": ["r²SCAN relaxation and search for lower states of the perfect supercell, in the DFT code (256 atoms): 128 s on 8 vCPUs (AMD EPYC).", "r²SCAN relaxation and search for lower states, in the DFT code (257 atoms): 851 s on 8 vCPUs (Intel Xeon).", "r²SCAN relaxations and searches for lower states under strain of the perfect supercell, in the DFT code, 6 runs (256 atoms): 185 to 463 s each on 8 vCPUs (AMD EPYC).", "r²SCAN relaxations and searches for lower states under strain, in the DFT code (257 atoms): 8,031 s on 8 vCPUs (Intel Xeon).", "r²SCAN saddle search and search for lower states, in the DFT code (257 atoms): 3,968 s on 8 vCPUs (Intel Xeon).", "r²SCAN saddle searches and searches for lower states under strain, in the DFT code (257 atoms): 7,792 s on 8 vCPUs (Intel Xeon).", "HSE06 relaxation and search for lower states of the perfect supercell, in the DFT code (256 atoms): 32 s on one H200.", "HSE06 relaxation and search for lower states, in the DFT code (257 atoms): 49 s on one H100.", "HSE06 saddle search and search for lower states, in the DFT code (257 atoms): 143 s on one H100.", "PBEsol relaxation and search for lower states of the perfect supercell, in the DFT code (256 atoms): 73 s on 8 vCPUs (AMD EPYC).", "PBEsol relaxation and search for lower states, in the DFT code (257 atoms): 294 s on 8 vCPUs (Intel Xeon).", "PBEsol saddle search and search for lower states, in the DFT code (257 atoms): 592 s on 8 vCPUs (AMD EPYC 9755)."]}